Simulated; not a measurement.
{"formula": "BaRhZnGa2", "space_group": "P4/mmm", "property": "optical response and colour of a metal", "method": {"name": "r²SCAN", "program": "dft", "known_error": "In our tests on 21 metals, its reflectance near 633 nm missed the measured one by 4 percentage points in the median, but by 19 to 28 in copper, TiN and AuAl₂, and in an earlier test by 38 in VN."}, "notes": ["The spectrum is that of independent particles, without local fields or spin–orbit coupling. The free electrons' damping isn't calculated, but taken as 0.1 eV. The transitions between bands are smeared by 0.1 eV, and their lifetimes, which would smooth peaks and dips, are left out.", "A reflectance is a flat surface's at normal incidence, and the colour is that of its mirror reflection in daylight. They and ε are means over polarisations. The film is free-standing and has that mean ε, and the sunlight is AM1.5G. The sphere is far smaller than the wavelength, and a value for a range is a mean over photon energy.", "The lowest plasmon is taken as the first energy at which ε₁ rises through zero with an ε₂ under 2, or under 5 if that zero is sharp. The strongest peak of energy loss can lie far higher. Over 8 eV ε₁ often grazes zero, so the plasmon can be many eV wide, and another zero could have counted. Its energy hasn't been tested against measurement."], "values": {"unscreened_plasma_energy_of_free_electrons_eV": 3.28, "least_unscreened_plasma_energy_over_polarisations_eV": 2.97, "polarisation_of_plasmon_and_onset": "across c", "lowest_plasmon_eV": 12.22, "interband_onset_eV": null, "reflectance_percent": {"450 nm": 52, "550 nm": 46, "633 nm": 46, "650 nm": 45}, "permittivity_at_633_nm": {"ε1": 11, "ε2": 18}, "interband_ε2": {"0.5 eV": 2.2, "0.75 eV": 3.2, "1 eV": 5.5, "1.25 eV": 13, "1.5 eV": 16, "2 eV": 18, "3 eV": 18, "5 eV": 6.9}, "colour_CIELAB": {"L*": 74, "a*": 0, "b*": -5, "C*": 5}, "sunlight_absorbed_by_an_opaque_piece_percent": 54, "daylight_through_a_10_nm_film_percent": 24, "width_of_hyperbolic_range_eV": 0.0, "absorption_of_a_small_sphere_in_water_um2_per_um3": {"400 to 700 nm": 11, "700 to 1350 nm": 4.0}, "mean_interband_ε2_from_800_to_2500_nm": 8.2}, "structure": {"cell": {"a": 4.801, "c": 4.913}, "sites": [["Ba", "1a", 0, 0, 0], ["Rh", "1d", 0.5, 0.5, 0.5], ["Zn", "1c", 0.5, 0.5, 0], ["Ga", "2e", 0, 0.5, 0.5]], "relaxed_in": "r²SCAN", "starting_structure": "a calculated one from the Alexandria database"}, "ground_state": {"method": "r²SCAN", "program": "dft", "energy_above_hull_meV_per_atom": 44, "magnetic_order": "none"}, "notes_on_the_results": {"notes": ["The free electrons' plasma energy is 3.28 eV (3.4 across c and 3.0 along c). The plasmon is given for light polarised across c, where the crystal conducts best. That polarisation's ε₁ first rises through zero at 0.73 eV, but with an ε₂ of 5.8 that is too damped to count as a plasmon. The lowest zero that is sharp, or has little loss, is the plasmon at 12.22 eV.", "Up to 8 eV, the mean ε₂ of the transitions between bands has a local peak of 21 at 2.5 eV. For light polarised across c, the ε₂ of the transitions between bands is already over 1 at 0.3 eV, the lowest energy that is looked at, so no onset is given. A clear window, in which it stays under 1 just above the plasmon, is looked for only where the plasmon lies under 5 eV.", "At 633 nm, depending on the polarisation, it reflects 49% across c and 40% along c, a contrast of 9 points.", "Between 0.5 and 5 eV, a small sphere of it in water absorbs with its most prominent peak at 0.69 eV, where its cross-section for each volume is 9.9 μm² per μm³ and ε is −3.1 + 6.2i for the polarisation that absorbs most. By 5 eV that cross-section has risen further, to 73. The sphere's plasmon needs ε₁ near −3.5 and a small ε₂.", "From 3.80 eV to 3.97 eV, ε₁ is negative for one polarisation and positive for another, and that is the widest of several such stretches. But to count as hyperbolic it has to be larger in size than ε₂ in both, and no such range is 0.05 eV wide. Within that stretch it comes nearest at 3.88 eV, where ε is −1.9 + 8.0i across c and 0.28 + 7.9i along c."]}, "run_times": {"this_property": ["r²SCAN single point with independent-particle optics (5 atoms, 588 k-points, 294-point k-mesh for the optics, 76 bands, k·p interpolation between the k-points): 38 s on 4 vCPUs (AMD EPYC)."]}}